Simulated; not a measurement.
{"formula": "Pb6(Te2O6)(TeO3)2Br4", "space_group": "C2/m", "property": "electric field gradients and quadrupole couplings", "method": {"name": "r²SCAN", "program": "dft", "known_error": "In our tests on 74 crystals, 83 quadrupole couplings of various elements lay typically 10% from the measured ones, and within 25% four times in five, though small ones can be far off."}, "notes": ["The gradients are for atoms at rest. Vzz is the tensor's principal value of largest size. A coupling is the size of eQVzz/h, for the isotope's tabulated quadrupole moment Q (Stone, IAEA, INDC(NDS)-0833, 2021). A site's number counts its element's sites in the structure's order.", "Spin–orbit coupling is left out, which can move the gradients at and beside Pb and Te. In our tests it moved some heavy elements' by next to nothing, and Bi's in Bi₂Se₃ by over half.", "We haven't compared a gradient at Pb1, Pb2 and Pb3 with measurement, so the known error doesn't cover it.", "The remaining notes are on the crystal's structure and ground state.", "The gap in r²SCAN is typically 20 to 30% too narrow, by our tests.", "With spin–orbit coupling a gap in r²SCAN is usually too narrow, so it needn't be nearer the real one than the gap without."], "caution": "Some of these results are doubtful; see the notes after them.", "values": {"sites": {"Pb1": {"Vzz_1e21_V_per_m2": -16.1, "asymmetry": 0.57}, "Pb2": {"Vzz_1e21_V_per_m2": 12.3, "asymmetry": 0.44}, "Pb3": {"Vzz_1e21_V_per_m2": 10.2, "asymmetry": 0.91}, "Te1": {"Vzz_1e21_V_per_m2": -45.7, "asymmetry": 0.17}, "Te2": {"Vzz_1e21_V_per_m2": -44.6, "asymmetry": 0.11}, "Br1": {"Vzz_1e21_V_per_m2": 2.37, "asymmetry": 0.42, "Vzz_axis": "along c", "isotope": "79Br", "quadrupole_coupling_size_MHz": 17.7, "highest_NQR_line_MHz": 9.11}, "Br2": {"Vzz_1e21_V_per_m2": -4.94, "asymmetry": 0.59, "Vzz_axis": "at 73° to its shortest bond (to Pb)", "isotope": "79Br", "quadrupole_coupling_size_MHz": 36.9, "highest_NQR_line_MHz": 19.5}, "O1": {"Vzz_1e21_V_per_m2": 8.33, "asymmetry": 0.71, "isotope": "17O", "quadrupole_coupling_size_MHz": 5.16, "highest_NQR_line_MHz": 1.43}, "O2": {"Vzz_1e21_V_per_m2": 10.6, "asymmetry": 0.25, "isotope": "17O", "quadrupole_coupling_size_MHz": 6.57, "highest_NQR_line_MHz": 1.95}, "O3": {"Vzz_1e21_V_per_m2": 9.26, "asymmetry": 0.26, "isotope": "17O", "quadrupole_coupling_size_MHz": 5.73, "highest_NQR_line_MHz": 1.7}, "O4": {"Vzz_1e21_V_per_m2": 9.96, "asymmetry": 0.18, "isotope": "17O", "quadrupole_coupling_size_MHz": 6.17, "highest_NQR_line_MHz": 1.84}}}, "structure": {"cell": {"a": 17.074, "b": 5.701, "c": 11.133, "beta": 105.06}, "sites": [["Pb", "4i", 0.0253, 0, 0.2002], ["Pb", "4i", 0.2572, 0, 0.208], ["Pb", "4i", 0.3349, 0, 0.6112], ["Te", "4i", 0.1307, 0, 0.5823], ["Te", "4i", 0.3996, 0, 0.9484], ["Br", "4i", 0.182, 0, 0.8989], ["Br", "4i", 0.461, 0, 0.3074], ["O", "4g", 0, 0.287, 0], ["O", "4i", 0.1158, 0, 0.4102], ["O", "8j", 0.1313, 0.2688, 0.184], ["O", "8j", 0.2105, 0.2375, 0.6131]], "relaxed_in": "r²SCAN", "starting_structure": "a measured one from the Crystallography Open Database"}, "ground_state": {"method": "r²SCAN", "program": "dft", "energy_above_hull_meV_per_atom": 0, "magnetic_order": "none"}, "notes_on_the_results": {"notes": ["By Löwdin's projections, Br1's p orbital along the axis of Vzz holds 1.83 electrons, and the two across it 1.85 each on average; Br2's p orbital along the axis of Vzz holds 1.90 electrons, and the two across it 1.82 each on average. These counts move charge from anions to cations, so they compare only between sites with like neighbours, and to about 0.03 electron. In our tests an imbalance of under 0.2 electron followed the gradient poorly.", "Where the asymmetry is near 1, Vzz's sign and axis say little."]}, "run_times": {"this_property": ["r²SCAN single point with electric field gradients (26 atoms, 100 k-points): 16 s on 16 vCPUs (AMD EPYC).", "r²SCAN single point (26 atoms, 100 k-points): 26 s on 16 vCPUs (AMD EPYC).", "Together these used 11 vCPU-minutes."]}}